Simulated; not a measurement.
{"formula": "SrAgSeF", "space_group": "P4/nmm", "property": "elastic stiffness", "method": {"name": "r²SCAN, from the stresses under strains of about 1% with the atoms relaxed, at 0 K", "program": "dft", "known_error": "In our tests of r²SCAN on semiconductors and insulators without moments, the bulk modulus was typically 6% from the measured one (167 crystals), and the shear modulus 4%, mostly too high (57)."}, "notes": ["The constants are the independent ones, in Voigt's notation, with x along a and y in the plane of a and b.", "The first three moduli are a polycrystal's, as Hill's means of Reuss's and Voigt's bounds, and they give the sound speeds and the Debye temperature. The hydrostatic bulk modulus is a single crystal's, in the limit of zero pressure. The minimum conductivity is Cahill's estimate of what vibrations alone would carry in the same solid fully disordered, at high temperature, and isn't the crystal's.", "An elastically stable crystal can still have unstable vibrations.", "The remaining notes are on the crystal's structure and ground state.", "r²SCAN puts Cu's and Ag's filled d levels too high, so such a compound's gap is typically 0.6 to 1.1 eV too narrow, and can close."], "structure": {"origin_choice": 2, "cell": {"a": 4.159, "c": 9.329}, "sites": [["Ag", "2a", 0.75, 0.25, 0], ["Sr", "2c", 0.25, 0.25, 0.3523], ["Se", "2c", 0.25, 0.25, 0.8025], ["F", "2b", 0.75, 0.25, 0.5]], "relaxed_in": "r²SCAN", "starting_structure": "a calculated one, made by putting other elements into a structure from the Materials Project or the Crystallography Open Database and relaxing it with the learned potential PET-OMat"}, "values": {"bulk_modulus_GPa": 59.1, "shear_modulus_GPa": 28.7, "young_modulus_GPa": 74.2, "poisson_ratio": 0.29, "elastically_stable": true, "elastic_constants_GPa": {"C11": 110, "C12": 34.3, "C13": 44.0, "C33": 72.9, "C44": 32.2, "C66": 26.5}, "density_g_per_cm3": 6.04, "hydrostatic_bulk_modulus_GPa": 58.3, "bulk_modulus_bounds_GPa": [58.3, 59.8], "shear_modulus_bounds_GPa": [27.8, 29.6], "universal_anisotropy_index": 0.35, "bulk_over_shear_modulus": 2.06, "young_moduli_along_x_y_z_GPa": [83.2, 83.2, 46.2], "linear_compressibilities_along_x_y_z_per_TPa": [4.32, 4.32, 8.5], "longitudinal_sound_speed_km_per_s": 4.02, "transverse_sound_speed_km_per_s": 2.18, "mean_sound_speed_km_per_s": 2.43, "debye_temperature_K": 266, "minimum_lattice_thermal_conductivity_W_per_m_K": 0.63}, "ground_state": {"method": "r²SCAN", "program": "dft", "energy_above_hull_meV_per_atom": 0, "magnetic_order": "none"}, "run_times": {"this_property": ["r²SCAN relaxation in a fixed cell for the elastic constants, 2 runs (8 atoms, 128 k-points, 4 steps): 11 to 15 s each on 16 vCPUs (AMD EPYC).", "r²SCAN relaxation in a fixed cell for the elastic constants, 2 runs (8 atoms, 128 k-points, 3 steps): 18 s each on 4 vCPUs (AMD EPYC).", "Together these used 9.3 vCPU-minutes."]}}